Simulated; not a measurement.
{"formula": "Y5PtAu2", "space_group": "Pbam", "property": "optical response and colour of a metal", "method": {"name": "r²SCAN", "program": "dft", "known_error": "In our tests on 21 metals, its reflectance near 633 nm missed the measured one by 4 percentage points in the median, but by 19 to 28 in copper, TiN and AuAl₂, and in an earlier test by 38 in VN."}, "notes": ["The spectrum is that of independent particles, without local fields or spin–orbit coupling. The free electrons' damping isn't calculated, but taken as 0.1 eV. The transitions between bands are smeared by 0.1 eV, and their lifetimes, which would smooth peaks and dips, are left out.", "A reflectance is a flat surface's at normal incidence, and the colour is that of its mirror reflection in daylight. They and ε are means over polarisations. The film is free-standing and has that mean ε, and the sunlight is AM1.5G. The sphere is far smaller than the wavelength, and a value for a range is a mean over photon energy.", "r²SCAN puts the filled d bands of Au too high, so any transitions from them begin too low, in a true metal by some tenths of an eV.", "The lowest plasmon is taken as the first energy at which ε₁ rises through zero with an ε₂ under 2, or under 5 if that zero is sharp. The strongest peak of energy loss can lie far higher. Over 8 eV ε₁ often grazes zero, so the plasmon can be many eV wide, and another zero could have counted. Its energy hasn't been tested against measurement."], "values": {"unscreened_plasma_energy_of_free_electrons_eV": 2.23, "least_unscreened_plasma_energy_over_polarisations_eV": 1.65, "polarisation_of_plasmon_and_onset": "along c", "lowest_plasmon_eV": 12.36, "interband_onset_eV": null, "reflectance_percent": {"450 nm": 44, "550 nm": 51, "633 nm": 54, "650 nm": 54}, "permittivity_at_633_nm": {"ε1": -3.4, "ε2": 15}, "interband_ε2": {"0.5 eV": 67, "0.75 eV": 50, "1 eV": 34, "1.25 eV": 22, "1.5 eV": 19, "2 eV": 15, "3 eV": 7.2, "5 eV": 8.2}, "plasmonic_quality_−ε1/ε2_at_633_nm": 0.22, "colour_CIELAB": {"L*": 77, "a*": 1, "b*": 7, "C*": 7}, "sunlight_absorbed_by_an_opaque_piece_percent": 44, "daylight_through_a_10_nm_film_percent": 34, "width_of_hyperbolic_range_eV": 0.0, "absorption_of_a_small_sphere_in_water_um2_per_um3": {"400 to 700 nm": 24, "700 to 1350 nm": 6.8}, "mean_interband_ε2_from_800_to_2500_nm": 36}, "structure": {"cell": {"a": 7.128, "b": 11.852, "c": 4.817}, "sites": [["Y", "2a", 0, 0, 0], ["Y", "4g", 0.1566, 0.2913, 0], ["Y", "4h", 0.1781, 0.5909, 0.5], ["Pt", "2c", 0, 0.5, 0], ["Au", "4h", 0.0682, 0.8393, 0.5]], "relaxed_in": "r²SCAN", "starting_structure": "a calculated one from the Alexandria database"}, "ground_state": {"method": "r²SCAN", "program": "dft", "energy_above_hull_meV_per_atom": 41, "magnetic_order": "none"}, "notes_on_the_results": {"notes": ["The free electrons' plasma energy is 2.23 eV (1.7 along a, 2.2 along b and 2.7 along c). The plasmon is given for light polarised along c, where the crystal conducts best. That polarisation's ε₁ first rises through zero at 2.40 eV, but with an ε₂ of 6.7 that is too damped to count as a plasmon. The lowest zero that is sharp, or has little loss, is the plasmon at 12.36 eV.", "Up to 8 eV, the mean ε₂ of the transitions between bands has a local peak of 8.4 at 4.8 eV. For light polarised along c, the ε₂ of the transitions between bands is already over 1 at 0.3 eV, the lowest energy that is looked at, so no onset is given. A clear window, in which it stays under 1 just above the plasmon, is looked for only where the plasmon lies under 5 eV.", "At 633 nm, by axis, ε is 1.7 + 18i along a, −9.4 + 17i along b and −2.4 + 10i along c. Depending on the polarisation, it reflects 51% along a, 64% along b and 48% along c, a contrast of 16 points.", "Between 0.5 and 5 eV, a small sphere of it in water absorbs with its most prominent peak at 3.21 eV, where its cross-section for each volume is 44 μm² per μm³ and ε is −1.5 + 6.2i for the polarisation that absorbs most. By 5 eV that cross-section has risen further, to 55. The sphere's plasmon needs ε₁ near −3.5 and a small ε₂.", "From 2.40 eV to 3.66 eV, ε₁ is negative for one polarisation and positive for another, and that is the widest of several such stretches. But to count as hyperbolic it has to be larger in size than ε₂ in both, and no such range is 0.05 eV wide. Within that stretch it comes nearest at 2.88 eV, where ε is −4.1 + 8.4i along a, −2.6 + 8.0i along b and 2.5 + 6.5i along c."]}, "run_times": {"this_property": ["r²SCAN single point with independent-particle optics (16 atoms, 150 k-points, 75-point k-mesh for the optics, 284 bands, k·p interpolation between the k-points): 98 s on 16 vCPUs (Intel Xeon)."]}}